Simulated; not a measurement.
{"formula": "Sr4CoHfO8", "space_group": "Cmmm", "property": "relaxed structure and formation energy", "method": {"name": "r²SCAN+U (U = 2.3 eV on Co)", "program": "dft", "known_error": "On oxides and halides with a U in our tests, it missed measured formation enthalpies by 0.03 eV per atom and volumes by 1% on average. Its competing phases and elements may have used one too. Put on one zero, their energies agreed within 0.13 meV per atom in nine of ten, but about one magnetic run in fifty ended in another state."}, "notes": ["A learned potential took the relaxation's first steps, and DFT finished it. No distortion of lower symmetry was looked for, except any that an order of spins or orbitals brings, so the crystal may be unstable against one.", "The values with spin–orbit coupling rest on a further run, with no atom moved and the spins started along c. All the others leave it out.", "The hull is built from a list of measured and predicted phases of these elements, in the same method. Most of those were relaxed by a learned potential and then loosely by DFT, which in a few left the potential's cell as it was.", "The energies of the metals with a U, and of O₂, F₂ and Cl₂, each have a shift that is fitted to measured formation enthalpies.", "A label such as Sr1 counts that element's sites, in the structure's order.", "The formation energy is relative to fcc Sr (ferromagnetic in r²SCAN, unlike the real metal; the moments lower that metal by about 8 meV per Sr atom), Co's fitted energy, hcp Hf and O₂'s fitted energy.", "Our list of phases has no other structure of this formula, so none was compared.", "Its gap is called direct or indirect in the zone of the magnetic cell, which is twice as large as the crystal's primitive cell and folds its bands.", "In our tests on oxides, the gap in r²SCAN with a U missed measured ones by 0.5 eV on average, and was about as often too wide as too narrow.", "r²SCAN+U can choose the wrong magnetic order, or give one to a crystal that really has none."], "caution": "Some of these results are doubtful; see the notes after them.", "values": {"formation_energy_eV_per_atom": -2.906, "energy_above_hull_meV_per_atom": 5, "band_gap_eV": 1.76, "gap_is_direct": true, "least_direct_gap_eV": 1.76, "density_g_per_cm3": 6.19, "volume_Å3_per_atom": 13.72, "magnetic_order": "antiferromagnetic", "kind_of_order_is_decided_in_this_method": true, "net_moment_μB_per_formula_unit": 0.0, "formation_energy_with_spin_orbit_eV_per_atom": -2.906, "band_gap_with_spin_orbit_eV": 1.75, "dimensions_of_bonding": 3, "is_polar": false, "nearest_neighbours_Å": {"Co–O": 1.86, "Hf–O": 2.03, "Sr–O": 2.42}, "neighbours": {"Sr1 and Sr2": "9 O at 2.42 to 2.77 Å", "Co": "6 O (4 at 1.86 and 2 at 1.95 Å) [CoO₆ octahedron]", "Hf": "6 O (4 at 2.03 and 2 at 2.08 Å) [HfO₆ octahedron]", "O1": "1 Co at 1.95 Å and 5 Sr (1 at 2.51 and 4 at 2.76 Å)", "O2": "1 Hf at 2.08 Å and 5 Sr (1 at 2.42, 2 at 2.76 and 2 at 2.77 Å)", "O3": "1 Co at 1.86 Å, 1 Hf at 2.03 Å (Co–O–Hf 180°) and 4 Sr (2 at 2.67 and 2 at 2.69 Å)"}, "shortest_distances_of_other_pairs_Å": {"Sr–Co": 3.3, "Sr–Hf": 3.3, "Sr–Sr": 3.64, "Co–Hf": 3.9}, "lowest_mixture_of_other_formulas": [{"formula": "Sr6Co5O15", "space_group": "R3", "share_of_atoms": 0.371, "formation_energy_eV_per_atom": -2.112, "structure_is_from": "the Materials Project"}, {"formula": "SrHfO3", "space_group": "Pnma", "share_of_atoms": 0.357, "formation_energy_eV_per_atom": -3.741, "structure_is_from": "the Materials Project"}, {"formula": "SrO", "space_group": "Fm-3m", "share_of_atoms": 0.229, "formation_energy_eV_per_atom": -3.05, "structure_is_from": "the Materials Project"}, {"formula": "SrO2", "space_group": "C2/c", "share_of_atoms": 0.043, "formation_energy_eV_per_atom": -2.196, "structure_is_from": "OQMD"}], "energy_above_that_mixture_meV_per_atom": 5}, "structure": {"cell": {"a": 5.511, "b": 12.656, "c": 5.507}, "sites": [["Sr", "4i", 0, 0.3529, 0], ["Sr", "4j", 0, 0.1439, 0.5], ["Co", "2a", 0, 0, 0], ["Hf", "2c", 0.5, 0, 0.5], ["O", "4i", 0, 0.1541, 0], ["O", "4j", 0, 0.3354, 0.5], ["O", "8o", 0.2398, 0, 0.2382]], "relaxed_in": "r²SCAN+U (U = 2.3 eV on Co)", "before_relaxation": {"source": "a guess, made by putting other elements into another crystal's structure, and relaxing or resizing it with learned potentials", "space_group": "Cmmm", "cell": {"a": 5.507, "b": 12.65, "c": 5.492}, "sites": [["Sr", "4i", 0, 0.3537, 0], ["Sr", "4j", 0, 0.1435, 0.5], ["Co", "2a", 0, 0, 0], ["Hf", "2c", 0.5, 0, 0.5], ["O", "4i", 0, 0.1538, 0], ["O", "4j", 0, 0.3356, 0.5], ["O", "8o", 0.2405, 0, 0.2384]]}}, "notes_on_the_results": {"notes": ["Through its 9 O, Sr1 shares faces with 5 Sr, 2 Co and 2 Hf, edges with 4 Sr, and corners with 8 Sr and 1 Co. Through its 9 O, Sr2 shares faces with 5 Sr, 2 Co and 2 Hf, edges with 4 Sr, and corners with 8 Sr and 1 Hf. Through its 6 O, Co shares faces with 8 Sr, and corners with 2 Sr and 4 Hf. Through its 6 O, Hf shares faces with 8 Sr, and corners with 2 Sr and 4 Co.", "The SrO₂ in the mixture lies 9 meV per atom below a measured form, which is in space group I4/mmm (COD 1010114).", "The relaxed crystal is itself among the listed phases, one built by analogy with a form of Sr₄CoNbO₈.", "Occupations of the d shells' natural orbitals, out of 1 for each spin, with U = 2.3 eV on Co: Co, majority 1.00 × 3, 0.57, 0.49 and minority 0.99 × 2, 0.43, 0.38, 0.19.", "The electrons with a U may settle in several states, and this is the lowest that a search found in this cell. The orbitals with a U have less symmetry than the starting structure, and the atoms were free to follow."]}, "run_times": {"relaxation_and_ground_state": ["The learned potential PET-OMat, first guess at the structure, which DFT may not use (14 atoms): 10 s on 4 vCPUs (Intel Xeon).", "r²SCAN+U single point, 17 runs: from 12 s (14 atoms, 48 k-points, light settings) to 34 s (14 atoms, 48 k-points, spin-polarised) on 4 vCPUs (AMD EPYC), summing to 6.5 min.", "r²SCAN+U single point, 12 runs (spin-polarised): from 9 s (28 atoms, 24 k-points, light settings) to 62 s (28 atoms, 120 k-points) on 16 vCPUs (AMD EPYC), summing to 4.4 min.", "r²SCAN+U search for the lowest filling of the orbitals, 3 runs (spin-polarised, light settings): from 42 s (28 atoms, 8 k-points) to 4.7 min (14 atoms, 18 k-points) on 4 vCPUs (AMD EPYC), summing to 10 min.", "r²SCAN+U relaxation, 8 runs (spin-polarised): from 14 s (14 atoms, 48 k-points, 3 steps) to 86 s (28 atoms, 108 k-points, 2 steps) on 16 vCPUs (AMD EPYC), summing to 5.5 min.", "r²SCAN+U single point with band energies, 3 runs (28 atoms, spin-polarised): from 18 s (18 k-points, bands at 12 k-points) to 57 s (120 k-points, bands at 70 k-points) on 16 vCPUs (AMD EPYC), summing to 2.0 min.", "r²SCAN+U+SOC single point with band energies (28 atoms, 18 k-points, bands at 12 k-points): 3.0 min on 16 vCPUs (AMD EPYC).", "Together these used 5.1 vCPU-hours."]}}